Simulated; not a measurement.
{"formula": "ScZr9O20", "space_group": "P1", "property": "plasma frequency and Fermi velocity", "method": {"name": "r²SCAN", "program": "The DFT code and BoltzTraP2 26.3.1", "known_error": "In our tests on 28 metals, its plasma frequencies missed the measured ones by 13% in the median and were mostly too high, most of all in the magnets Fe and FeSn, at 1.7 and 2.6 times the measured."}, "notes": ["BoltzTraP2 interpolated the bands from 902 irreducible k-points. The sums over the Fermi surface are at 300 K, without spin–orbit coupling. The plasma frequency is Drude's, unscreened. All electrons are taken to have one mean free path λ, which isn't calculated. Correlations that make electrons heavier are left out.", "These are the figures of the magnetic order that is given, and can change much with that order.", "The remaining notes are on the crystal's structure and ground state.", "Without a U, r²SCAN can turn an insulating oxide or halide with moments into a metal.", "r²SCAN can give a metal moments that are too large, or that the real one lacks, and can choose the wrong order."], "caution": "The crystal's structure or ground state is in some doubt; see the notes after the results.", "structure": {"cell": {"a": 6.317, "b": 7.281, "c": 8.083, "alpha": 77.34, "beta": 75.37, "gamma": 72.56}, "sites": [["Sc", "1a", -0.0025, 0.0017, 0.0007], ["Zr", "1a", 0.0001, 0.4991, 0.9997], ["Zr", "1a", 0.198, 0.8005, 0.6092], ["Zr", "1a", 0.2003, 0.2989, 0.6042], ["Zr", "1a", 0.3889, 0.6061, 0.1983], ["Zr", "1a", 0.397, 0.0996, 0.1947], ["Zr", "1a", 0.6014, 0.8979, 0.8045], ["Zr", "1a", 0.6075, 0.3958, 0.8028], ["Zr", "1a", 0.7957, 0.1985, 0.3935], ["Zr", "1a", 0.7944, 0.7019, 0.3979], ["O", "1a", 0.0223, 0.6681, 0.1668], ["O", "1a", 0.0728, 0.2258, 0.1479], ["O", "1a", 0.1063, 0.076, 0.4662], ["O", "1a", 0.1841, 0.6225, 0.4424], ["O", "1a", 0.2178, 0.4818, 0.762], ["O", "1a", 0.291, 0.0171, 0.731], ["O", "1a", 0.319, 0.8822, 0.0592], ["O", "1a", 0.381, 0.4199, 0.0394], ["O", "1a", 0.4108, 0.2731, 0.362], ["O", "1a", 0.4753, 0.8244, 0.3409], ["O", "1a", 0.5203, 0.6747, 0.6605], ["O", "1a", 0.5821, 0.2282, 0.6352], ["O", "1a", 0.6117, 0.0879, 0.9556], ["O", "1a", 0.6794, 0.6187, 0.9413], ["O", "1a", 0.7057, 0.4814, 0.2653], ["O", "1a", 0.7774, 0.0161, 0.2392], ["O", "1a", 0.8126, 0.8778, 0.5622], ["O", "1a", 0.8867, 0.4246, 0.538], ["O", "1a", 0.9259, 0.279, 0.8583], ["O", "1a", 0.9764, 0.8208, 0.8432]], "relaxed_in": "r²SCAN", "starting_structure": "a calculated one from the Materials Project"}, "values": {"plasma_frequency_eV": 0.81, "rms_fermi_velocity_1e5_m_per_s": 1.16, "resistivity_times_mean_free_path_1e-16_ohm_m2": 98.7, "lowest_plasma_frequency_eV": 0.45, "highest_plasma_frequency_eV": 1.22, "resistivity_times_mean_free_path_along_best_axis_1e-16_ohm_m2": 48.1, "resistivity_times_mean_free_path_along_worst_axis_1e-16_ohm_m2": 229, "spin_polarisation_of_current_percent": -95}, "ground_state": {"method": "r²SCAN", "program": "dft", "energy_above_hull_meV_per_atom": 74, "magnetic_order": "ferromagnetic", "kind_of_order_is_decided_in_this_method": false}, "notes_on_the_results": {"notes": ["The plasma frequency is 1.22 eV at 38° from a, 0.51 at 40° from the normal to the ac plane and 0.45 at 20° from c, with a root mean square of 0.81.", "The resistivity times λ is 48.1 × 10⁻¹⁶ Ω m² at 39° from a, 191 at 40° from the normal to the ac plane and 229 at 17° from c, with a harmonic mean of 98.7.", "The mean plasma frequency is 0.12 eV for the majority spin and 0.80 eV for the minority spin, which add in squares. In these sums the two spins have 0.01 and 0.20 states per eV and atom, with root-mean-square velocities of 0.79 and 1.18 × 10⁵ m/s. With one relaxation time, the current's spin polarisation is 95%, in favour of the minority spin.", "The remaining notes are on the crystal's structure and ground state.", "The magnetic order is undecided, since the lowest states are too close to rank with confidence.", "The ground state's Fermi level lies about 0.2 eV below a gap of about 4.4 eV, with 1 hole between them for every 30 atoms. A functional without exact exchange, or a high symmetry, can spread out a carrier that the real crystal traps."]}, "run_times": {"this_property": ["r²SCAN single point with band energies, 7 runs (30 atoms, 270 k-points, spin-polarised): from 3.1 min (bands at 122 k-points) to 6.8 min (bands at 300 k-points) on 16 vCPUs, summing to 31 min.", "BoltzTraP2, band interpolation and Boltzmann transport, 3 runs (30 atoms, 19 bands): from 4 s (122 irreducible k-points) to 5 s (902 irreducible k-points) on 4 vCPUs (AMD EPYC), summing to 14 s.", "Together these used 8.2 vCPU-hours."]}}